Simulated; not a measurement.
{"formula": "ZrInBi", "space_group": "I4/mmm", "property": "plasma frequency and Fermi velocity", "method": {"name": "r²SCAN+rVV10", "program": "The DFT code and BoltzTraP2 26.3.1", "known_error": "In our tests on 28 metals, its plasma frequencies missed the measured ones by 13% in the median and were mostly too high, most of all in the magnets Fe and FeSn, at 1.7 and 2.6 times the measured."}, "notes": ["BoltzTraP2 interpolated the bands from 840 irreducible k-points. The sums over the Fermi surface are at 300 K, without spin–orbit coupling. The plasma frequency is Drude's, unscreened. All electrons are taken to have one mean free path λ, which isn't calculated. Correlations that make electrons heavier are left out."], "values": {"plasma_frequency_eV": 3.24, "rms_fermi_velocity_1e5_m_per_s": 6.52, "resistivity_times_mean_free_path_1e-16_ohm_m2": 32.6, "lowest_plasma_frequency_eV": 2.38, "highest_plasma_frequency_eV": 3.59, "resistivity_times_mean_free_path_along_best_axis_1e-16_ohm_m2": 25.9, "resistivity_times_mean_free_path_along_worst_axis_1e-16_ohm_m2": 68.0}, "structure": {"cell": {"a": 4.604, "c": 14.459}, "sites": [["Zr", "4c", 0, 0.5, 0], ["In", "4e", 0, 0, 0.1418], ["Bi", "4e", 0, 0, 0.3488]], "relaxed_in": "r²SCAN+rVV10", "starting_structure": "a calculated one from the Alexandria database"}, "ground_state": {"method": "r²SCAN+rVV10", "program": "dft", "energy_above_hull_meV_per_atom": 94, "magnetic_order": "none"}, "notes_on_the_results": {"notes": ["The plasma frequency is 3.59 eV in the ab plane and 2.38 along c, with a root mean square of 3.24. On their own k-mesh, these sums have 0.24 states per eV and atom at the Fermi level.", "The resistivity times λ is 25.9 × 10⁻¹⁶ Ω m² in the ab plane and 68.0 along c, with a harmonic mean of 32.6."]}, "run_times": {"this_property": ["r²SCAN+rVV10 single point with band energies (6 atoms, 288 k-points, bands at 60 k-points): 20 s on 4 vCPUs (Intel Xeon).", "r²SCAN+rVV10 single point with band energies, 6 runs (6 atoms, 288 k-points): from 4 s (bands at 153 k-points) to 17 s (bands at 320 k-points) on 16 vCPUs, summing to 56 s.", "BoltzTraP2, band interpolation and Boltzmann transport, 4 runs (6 atoms, 4 bands): from 4 s (60 irreducible k-points) to 9 s (840 irreducible k-points) on 4 vCPUs (AMD EPYC), summing to 28 s.", "Together these used 18 vCPU-minutes."]}}